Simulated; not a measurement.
{"formula": "SrIrZnSn2", "space_group": "P4/nmm", "property": "Mössbauer parameters", "of": {"nucleus": "119Sn"}, "method": {"name": "r²SCAN", "program": "dft", "known_error": "In our tests its isomer shifts missed 27 measured ones by 0.12 mm/s on average, and its splittings were typically a quarter off, and too large for tin(II)."}, "notes": ["The parameters are for atoms at rest. Velocities are for the γ ray of 23.87 keV. The splitting has the sign of eQVzz, for the excited level's tabulated quadrupole moment Q of −132 mb (Stone, IAEA, INDC(NDS)-0833, 2021). A site's number counts its element's sites in the structure's order.", "The isomer shift is against CaSnO₃ or SnO₂, from the density at the nucleus by a straight line that is fitted to the measured shifts of 27 sites. How well it ranks similar crystals hasn't been tested.", "Spin–orbit coupling is left out, which can move the gradients at and beside Ir and Sn. In our tests it moved some heavy elements' by next to nothing, and Bi's in Bi₂Se₃ by over half."], "structure": {"origin_choice": 2, "cell": {"a": 4.596, "c": 11.061}, "sites": [["Sr", "2c", 0.25, 0.25, 0.2524], ["Ir", "2c", 0.25, 0.25, 0.6219], ["Zn", "2a", 0.75, 0.25, 0], ["Sn", "2b", 0.75, 0.25, 0.5], ["Sn", "2c", 0.25, 0.25, 0.8579]], "relaxed_in": "r²SCAN", "starting_structure": "a calculated one from the Open Quantum Materials Database"}, "values": {"sites": {"Sn1": {"isomer_shift_mm_per_s": 1.61, "quadrupole_splitting_mm_per_s": 0.29, "Vzz_1e21_V_per_m2": -3.56, "asymmetry": 0, "Vzz_axis": "along c"}, "Sn2": {"isomer_shift_mm_per_s": 1.84, "quadrupole_splitting_mm_per_s": 0.32, "Vzz_1e21_V_per_m2": -3.85, "asymmetry": 0, "Vzz_axis": "along c (towards a neighbouring Ir)"}}, "mean_isomer_shift_mm_per_s": 1.73}, "ground_state": {"method": "r²SCAN", "program": "dft", "energy_above_hull_meV_per_atom": 33, "magnetic_order": "none"}, "notes_on_the_results": {"notes": ["By Löwdin's projections, Sn1's valence shell holds 1.32 s and 2.64 p electrons, of which the p orbital along the axis of Vzz holds 0.95 electrons, and the two across it 0.84 each on average; Sn2's valence shell holds 1.49 s and 3.43 p electrons, of which the p orbital along the axis of Vzz holds 1.10 electrons, and the two across it 1.17 each on average. These counts move charge from anions to cations, so they compare only between sites with like neighbours, and to about 0.03 electron. In our tests an imbalance of under 0.2 electron followed the gradient poorly. In a few test crystals an s electron was worth about +3.6 mm/s of shift, and a p electron −0.4."]}, "run_times": {"this_property": ["r²SCAN single point with electric field gradients (10 atoms, 1,620 k-points): 20 s on 16 vCPUs (AMD EPYC).", "r²SCAN single point with electric field gradients (10 atoms, 784 k-points): 34 s on 4 vCPUs (AMD EPYC).", "r²SCAN single point (10 atoms, 384 k-points): 25 s on 4 vCPUs (AMD EPYC).", "Together these used 9.3 vCPU-minutes."]}}